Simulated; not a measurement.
{"formula": "AgCuZnSiTe4", "space_group": "I-4", "property": "band gap under pressure", "method": {"name": "r²SCAN+rVV10, from cells of slightly less and more volume with the shape and atoms relaxed, at 0 K", "program": "dft", "known_error": "In our tests of r²SCAN on nine mostly stiff crystals without moments, the gap's dE/d ln V was on average 1.0 eV from the measured one and its dE/dP 7 meV per GPa, though a soft crystal's error per GPa can be many times that."}, "notes": ["The remaining notes are on the crystal's structure and ground state.", "The ground state's two gaps alone don't show whether spin–orbit coupling has inverted the bands.", "r²SCAN+rVV10 puts Cu's and Ag's filled d levels too high, so such a compound's gap is typically 0.6 to 1.1 eV too narrow, and can close.", "With spin–orbit coupling a gap in r²SCAN+rVV10 is usually too narrow, unless the bands are inverted, so it needn't be nearer the real one than the gap without."], "caution": "Some of these results are doubtful; see the notes after them.", "structure": {"cell": {"a": 6.038, "c": 12.176}, "sites": [["Ag", "2a", 0, 0, 0], ["Cu", "2b", 0, 0, 0.5], ["Zn", "2c", 0, 0.5, 0.25], ["Si", "2d", 0, 0.5, 0.75], ["Te", "8g", 0.228, 0.2461, 0.6266]], "relaxed_in": "r²SCAN+rVV10", "starting_structure": "a calculated one from the Open Quantum Materials Database"}, "values": {"gap_slope_with_pressure_meV_per_GPa": 48.6, "gap_slope_with_log_volume_eV": -2.68, "least_direct_gap_slope_with_log_volume_eV": -2.68, "hydrostatic_bulk_modulus_GPa": 55.0}, "ground_state": {"method": "r²SCAN+rVV10", "program": "dft", "energy_above_hull_meV_per_atom": 28, "band_gap_eV": 0.46, "band_gap_with_spin_orbit_eV": 0.29, "magnetic_order": "none"}, "notes_on_the_results": {"notes": ["With 2% less and more volume (steps of 0.02 in ln V), and the shape and atoms relaxed, the pressure changes by +1.15 and −1.05 GPa, which is a bulk modulus of 55.0 GPa. Each 1% of volume changes a by 0.34% and c by 0.32%.", "The r²SCAN+rVV10 gap changes by +53 meV when squeezed and by −54 meV when stretched, so dE/d ln V is −2.68 eV and dE/dP is 48.6 meV per GPa.", "The gap stays direct, so the least direct gap has nearly the same slope.", "Spin–orbit coupling may invert the bands, and these values, which leave it out, could then be far off."]}, "run_times": {"this_property": ["r²SCAN+rVV10 relaxation in a fixed cell, 5 runs (8 atoms, 200 k-points): from 5 s (1 step) to 12 s (3 steps) on 16 vCPUs (AMD EPYC), summing to 44 s.", "r²SCAN+rVV10 single point with band energies, 3 runs (8 atoms): from 15 s (5×5×5 k-mesh, bands at 37 k-points) to 17 s (128 k-points, bands at 44 k-points) on 4 vCPUs (AMD EPYC), summing to 47 s.", "Together these used 15 vCPU-minutes."]}}